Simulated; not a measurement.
{"formula": "ZnGa2O4", "space_group": "Fd-3m", "property": "an insulator's quasiparticle gap, with spin–orbit coupling", "method": {"name": "G₀W₀ with spin–orbit coupling, starting from the crystal as relaxed in r²SCAN", "program": "dft", "run_in": "G₀W₀ with spin–orbit coupling", "as_run": ["G₀W₀ from r²SCAN, by the DFT code, on the structure that r²SCAN relaxed in the DFT code, with the screening's full dependence on frequency and without phonons. Each band edge is then moved as spin–orbit coupling moves it in r²SCAN. G₀W₀'s gap includes the effect of the self-energy's off-diagonal terms."], "by_quantity": ["band gap, least direct gap: G₀W₀ from r²SCAN, plus r²SCAN's shift by spin–orbit coupling"], "in_general": "One step of many-body perturbation theory corrects the band edges, usually r²SCAN's. With elements beyond Ni, each then moves as spin–orbit coupling moves it in r²SCAN. Excitons and phonons are left out. On 23 heavy-atom crystals it missed measured gaps by 0.2 eV on average and 0.9 at worst, mostly too wide. Beyond those, CsF's was 0.8 too narrow. Those tests extrapolated the basis, where this calculation takes the DFT code's correction for it, and their errors needn't hold where compact d or f levels form a band edge. None of these tests had the self-energy's off-diagonal terms. The DFT code calculates the quasiparticle levels, and r²SCAN's with and without the coupling. Our own scripts extrapolate the first in k-points, apply the DFT code's correction for the incomplete basis and the effect of its off-diagonal terms, interpolate them onto the crystal's denser bands, and add the coupling's effect.", "caveats": ["No parameter was fitted to measurement, but r²SCAN is G₀W₀'s usual start here because it came nearest to measured gaps in tests, which may have included this crystal."]}, "caution": "Some of these results are doubtful; see the notes after them.", "values": {"band_gap_by_G₀W₀_plus_r²SCAN's_shift_by_spin–orbit_coupling_in_eV": 5.16, "least_direct_gap_by_G₀W₀_plus_r²SCAN's_shift_by_spin–orbit_coupling_in_eV": 5.35, "excess_of_the_least_direct_gap_over_the_band_gap_by_G₀W₀_plus_r²SCAN's_shift_by_spin–orbit_coupling_in_eV": 0.19}, "structure": {"origin_choice": 2, "cell": {"a": 8.328}, "sites": [["Zn", "8a", 0.125, 0.125, 0.125], ["Ga", "16d", 0.5, 0.5, 0.5], ["O", "32e", 0.2616, 0.2616, 0.2616]], "relaxed_in": "r²SCAN", "starting_structure": "a calculated one from the Materials Project"}, "notes_on_the_results": {"notes": ["G₀W₀ from r²SCAN, by the DFT code, on the structure that r²SCAN relaxed in the DFT code, with the screening's full dependence on frequency and without phonons. Each band edge is then moved as spin–orbit coupling moves it in r²SCAN. G₀W₀'s gap includes the effect of the self-energy's off-diagonal terms.", "Band gap in G₀W₀, with spin–orbit coupling: 5.16 eV, indirect, from a point near k = (0.5, 0.5, 0) to Γ. The least direct gap is 5.35 eV, at Γ. Here k is in the reciprocal axes of the conventional cell. Without the coupling the band gap is 5.16 eV. The steps and the error that follow are of that gap.", "In r²SCAN, G₀W₀'s two edge states lie 3.24 eV apart. With bare exact exchange in place of r²SCAN's exchange and correlation they would lie 13.1 eV apart, so screening and the bands' mixing together take back 7.9 eV. The quasiparticles' weights Z are 0.79 at the top and 0.85 at the bottom.", "Convergence: 64 k-points, with the screening and the empty bands cut off at 100 eV, give an unconverged 4.72 eV between the two states that form the edges once the basis is corrected, but before the bands mix. Extrapolating the mesh, from 16 and 64 points, changes that by 0.00 eV. The DFT code's own correction for the incomplete basis, taken from two further runs on that finer mesh, one without it and one with it and with the program's own choice of bands and screening cutoff, changes it by +0.52 eV. The self-energy's off-diagonal terms, which let the bands mix, are from one more run on that mesh, and change the gap by −0.08 eV. The numerical error is about ±0.25 eV, mostly from the basis. That error's share from the basis isn't measured for this crystal, but is taken as 40% of the correction, and at least 0.25 eV. That of the mixing isn't estimated, and is left out.", "Where r²SCAN mixes Zn's filled 3d levels into the valence top, the off-diagonal terms can undo part of that and raise the top, though no second code has checked by how much. The weights Z, the gaps between the same states and any remark on the bands' order are for the states before they mix. The compact d levels of Zn converge very slowly with the basis in GW, so where they form a band edge, the gap rests on the DFT code's correction for that basis, and may be off by a few tenths of an eV. But its accuracy isn't established for Zn, where the error may be larger.", "The self-energy's off-diagonal terms, which G₀W₀ usually leaves out, are included here."], "on_the_method": {"caveats": ["Where r²SCAN mixes Zn's filled 3d levels into the valence top, the off-diagonal terms can undo part of that and raise the top, though no second code has checked by how much. The weights Z, the gaps between the same states and any remark on the bands' order are for the states before they mix. The compact d levels of Zn converge very slowly with the basis in GW, so where they form a band edge, the gap rests on the DFT code's correction for that basis, and may be off by a few tenths of an eV. But its accuracy isn't established for Zn, where the error may be larger.", "The self-energy's off-diagonal terms, which G₀W₀ usually leaves out, are included here.", "The numerical error is about ±0.25 eV, mostly from the basis. That error's share from the basis isn't measured for this crystal, but is taken as 40% of the correction, and at least 0.25 eV. That of the mixing isn't estimated, and is left out."], "uncertainty_of_the_calculation": {"band gap": "0.25 eV"}}}, "run_times": {"this_calculation": ["G₀W₀@r²SCAN quasiparticle energies with their ground state, 2 runs (14 atoms, 390 bands, 100 eV screening cutoff): 21 s (16 k-points) and 2.4 min (4×4×4 k-mesh) on 4 vCPUs (Intel Xeon).", "G₀W₀@r²SCAN quasiparticle energies without the basis correction, with their ground state (14 atoms, 4×4×4 k-mesh, 390 bands, 100 eV screening cutoff): 28 s on 4 vCPUs (Intel Xeon).", "G₀W₀@r²SCAN quasiparticle energies with the basis correction, with their ground state (14 atoms, 4×4×4 k-mesh, 276 bands, 100 eV screening cutoff): 29 s on 4 vCPUs (Intel Xeon).", "G₀W₀@r²SCAN quasiparticle energies with the basis correction and off-diagonal terms, with their ground state (14 atoms, 4×4×4 k-mesh, 276 bands, 100 eV screening cutoff): 49 s on 4 vCPUs (Intel Xeon).", "r²SCAN single point with band energies, 2 runs (14 atoms, 4×4×4 k-mesh): 2 s (bands at 4 k-points) and 3 s (bands at 2 k-points) on 4 vCPUs (Intel Xeon).", "r²SCAN+SOC single point with band energies (14 atoms, 4×4×4 k-mesh, with a search for the band edges over many further k-points): 44 s on 16 vCPUs (Intel Xeon).", "Together these used 30 vCPU-minutes."]}}